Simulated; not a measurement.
{"formula": "Ta2O5", "space_group": "C2/m", "property": "infrared spectrum", "method": {"name": "r²SCAN, from the harmonic vibrations at Γ and the Born charges", "program": "dft", "known_error": "In our tests of r²SCAN on 200 measured infrared and Raman lines of 41 crystals, half of the frequencies were within 1.6% and nine in ten within 7%, soft ones worst, but no intensity was compared with a measurement."}, "notes": ["By symmetry, the optical modes are 6Ag + 3Bg, seen in Raman spectra alone; and 3Au + 6Bu, seen in infrared spectra alone.", "Only a few kinds of bond are examined in naming a mode's motion, so it may also stretch others.", "The lines are at their harmonic, transverse frequencies. Stability away from Γ wasn't calculated. Intensities are areas, averaged over directions and for a mole of the formula as it's written. A relative one has the largest as 100, and is null where symmetry forbids the line. Brackets give the direction of the field that is absorbed. Only the main shares of the kinetic energy are given.", "The values leave out spin–orbit coupling.", "The remaining notes are on the crystal's structure and ground state.", "The gap in r²SCAN is typically 20 to 30% too narrow, by our tests."], "caution": "The crystal's structure or ground state is in some doubt; see the notes after the results.", "values": {"infrared_active_lines": 9, "strongest_line_cm-1": 595, "its_intensity_km_per_mol": 3935, "total_intensity_km_per_mol": 14801, "highest_polar_longitudinal_frequency_cm-1": 1008, "lines": [{"frequency_cm-1": 63, "symmetry": "Ag", "relative_intensity": null, "raman_active": true, "kinetic_energy": "Ta 97%"}, {"frequency_cm-1": 108, "symmetry": "Bg", "relative_intensity": null, "raman_active": true, "kinetic_energy": "Ta 98%"}, {"frequency_cm-1": 112, "symmetry": "Au (∥ b)", "relative_intensity": 12, "raman_active": false, "kinetic_energy": "O 97%"}, {"frequency_cm-1": 184, "symmetry": "Bu (⊥ b)", "relative_intensity": 37, "raman_active": false, "kinetic_energy": "O 86%"}, {"frequency_cm-1": 191, "symmetry": "Bg", "relative_intensity": null, "raman_active": true, "kinetic_energy": "O 99%"}, {"frequency_cm-1": 216, "symmetry": "Au (∥ b)", "relative_intensity": 20, "raman_active": false, "kinetic_energy": "O 87%"}, {"frequency_cm-1": 217, "symmetry": "Bu (⊥ b)", "relative_intensity": 69, "raman_active": false, "kinetic_energy": "O 84%, Ta 16%"}, {"frequency_cm-1": 221, "symmetry": "Ag", "relative_intensity": null, "raman_active": true, "kinetic_energy": "O 58%, Ta 42%"}, {"frequency_cm-1": 275, "symmetry": "Ag", "relative_intensity": null, "raman_active": true, "kinetic_energy": "O 72%, Ta 28%"}, {"frequency_cm-1": 288, "symmetry": "Ag", "relative_intensity": null, "raman_active": true, "kinetic_energy": "O 73%, Ta 27%"}, {"frequency_cm-1": 323, "symmetry": "Bu (⊥ b)", "relative_intensity": 2, "raman_active": false, "kinetic_energy": "O 100%"}, {"frequency_cm-1": 372, "symmetry": "Bu (⊥ b)", "relative_intensity": 32, "raman_active": false, "kinetic_energy": "O 96%", "motion": "stretches Ta–O"}, {"frequency_cm-1": 499, "symmetry": "Ag", "relative_intensity": null, "raman_active": true, "kinetic_energy": "O 95%", "motion": "stretches Ta–O"}, {"frequency_cm-1": 527, "symmetry": "Au (∥ b)", "relative_intensity": 64, "raman_active": false, "kinetic_energy": "O 97%", "motion": "stretches Ta–O"}, {"frequency_cm-1": 571, "symmetry": "Ag", "relative_intensity": null, "raman_active": true, "kinetic_energy": "O 98%", "motion": "stretches Ta–O"}, {"frequency_cm-1": 595, "symmetry": "Bu (⊥ b)", "relative_intensity": 100, "raman_active": false, "kinetic_energy": "O 99%", "motion": "stretches Ta–O"}, {"frequency_cm-1": 679, "symmetry": "Bg", "relative_intensity": null, "raman_active": true, "kinetic_energy": "O 99%", "motion": "stretches Ta–O"}, {"frequency_cm-1": 861, "symmetry": "Bu (⊥ b)", "relative_intensity": 40, "raman_active": false, "kinetic_energy": "O 99%", "motion": "stretches Ta–O"}]}, "structure": {"cell": {"a": 12.996, "b": 3.836, "c": 3.879, "beta": 90.36}, "sites": [["Ta", "4i", 0.1459, 0, 0.0296], ["O", "2a", 0, 0, 0], ["O", "4i", 0.1491, 0, 0.5081], ["O", "4i", 0.3148, 0, 0.9983]], "relaxed_in": "r²SCAN", "starting_structure": "a calculated one from the Open Quantum Materials Database"}, "ground_state": {"method": "r²SCAN", "program": "dft", "energy_above_hull_meV_per_atom": 14, "magnetic_order": "none"}, "notes_on_the_results": {"notes": ["The Born charges, as means over directions and each element's atoms, are 7.51 for Ta and −3.00 for O. A line's dipole needn't follow from the mean Born charges, since their principal values run from −6.94 to −0.79 for O.", "The remaining notes are on the crystal's structure and ground state.", "The crystal lies 14 meV per atom above another structure of this formula, one built by analogy with a form of Nb₂O₅, in space group C2/c."]}, "run_times": {"this_property": ["r²SCAN DFPT Γ-point phonons, permittivity and Born charges with their ground state (7 atoms, 100 k-points, further k-points of its own for the field's response): 16 s on 16 vCPUs (AMD EPYC)."]}}